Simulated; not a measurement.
{"formula": "HfTa2N", "space_group": "P4/nmm", "property": "electric field gradients and quadrupole couplings", "method": {"name": "r²SCAN", "program": "dft", "known_error": "In our tests on 74 crystals, 83 quadrupole couplings of various elements lay typically 10% from the measured ones, and within 25% four times in five, though small ones can be far off."}, "notes": ["The gradients are for atoms at rest. Vzz is the tensor's principal value of largest size. A coupling is the size of eQVzz/h, for the isotope's tabulated quadrupole moment Q (Stone, IAEA, INDC(NDS)-0833, 2021). A site's number counts its element's sites in the structure's order.", "Spin–orbit coupling is left out, which can move the gradients at and beside Hf and Ta. In our tests it moved some heavy elements' by next to nothing, and Bi's in Bi₂Se₃ by over half."], "caution": "Some of these results are doubtful; see the notes after them.", "values": {"sites": {"Hf": {"Vzz_1e21_V_per_m2": -20.9, "asymmetry": 0.0, "isotope": "177Hf", "quadrupole_coupling_size_MHz": 1705, "highest_NQR_line_MHz": 365}, "Ta1": {"Vzz_1e21_V_per_m2": 10.6, "asymmetry": 0.0, "isotope": "181Ta", "quadrupole_coupling_size_MHz": 812, "highest_NQR_line_MHz": 174}, "Ta2": {"Vzz_1e21_V_per_m2": -19.8, "asymmetry": 0.0, "isotope": "181Ta", "quadrupole_coupling_size_MHz": 1518, "highest_NQR_line_MHz": 325}, "N": {"Vzz_1e21_V_per_m2": -2.3, "asymmetry": 0.0, "Vzz_axis": "along c (along its bonds to Hf and Ta)", "isotope": "14N", "quadrupole_coupling_size_MHz": 1.14, "highest_NQR_line_MHz": 0.854}}}, "structure": {"origin_choice": 2, "cell": {"a": 3.29, "c": 11.168}, "sites": [["Hf", "2c", 0.25, 0.25, 0.0998], ["Ta", "2c", 0.25, 0.25, 0.4258], ["Ta", "2c", 0.25, 0.25, 0.714], ["N", "2c", 0.25, 0.25, 0.9046]], "relaxed_in": "r²SCAN", "starting_structure": "a calculated one from the Alexandria database"}, "ground_state": {"method": "r²SCAN", "program": "dft", "energy_above_hull_meV_per_atom": 54, "magnetic_order": "none"}, "notes_on_the_results": {"notes": ["By Löwdin's projections, N's p orbital along the axis of Vzz holds 1.44 electrons, and the two across it 1.39 each on average. These counts move charge from anions to cations, so they compare only between sites with like neighbours, and to about 0.03 electron. In our tests an imbalance of under 0.2 electron followed the gradient poorly.", "At Hf, Ta1 and Ta2, a coarser mesh of k-points may change the gradient by up to a quarter, or by 0.04 × 10²¹ V/m² where it is small."]}, "run_times": {"this_property": ["r²SCAN single point with electric field gradients (8 atoms, 3,240 k-points): 16 s on 16 vCPUs (AMD EPYC).", "r²SCAN single point with electric field gradients (8 atoms, 1,536 k-points): 28 s on 4 vCPUs (AMD EPYC).", "r²SCAN single point (8 atoms, 726 k-points): 20 s on 4 vCPUs (AMD EPYC).", "Together these used 7.5 vCPU-minutes."]}}